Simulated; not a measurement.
{"series": "on several surfaces: first AlCl₃ monomer binds at X–H and loses Cl as HCl; and in this step NH₃ replaces the grafted group's Cl with NH₂, releasing HCl", "what_changes": "the surface", "about": "These values are gathered from the members' own records, and the series may have further members that aren't given here. A pair of members is compared in the methods that have both. The methods disagree on it if two put it in opposite orders, each by more than any stated margin, and it's otherwise too close to tell if one is within that margin. Signs are counted likewise. A percentage is null where the mean size is within the margin. Agreement between methods doesn't show that they're right.", "quantities": [{"quantity": "the barrier from the lowest earlier minimum on the surface to the saddle, in eV", "methods_and_checks": [{"for": ["AlN(10-10), with one NH₂ on each top Al and one H on each top N", "β-Si₃N₄(0001) with 6.0 NH₂ and 6.0 NH per nm²"], "about": "Plane-wave PAW DFT on slabs in the DFT code, with no zero-point terms. A learned potential proposed the structures, r²SCAN+rVV10 converged them, and any other method is a single point on those. This sort of step missed our check against measurements. Against 4 measured apparent activation energies, of silanes with silica's OH and of water with Al–CH₃, with zero-point terms added, r²SCAN+rVV10 was off by 0.27 eV on average (31% of their mean size), and too low in 2. On the same structures the error was 0.26 eV (30%) in HSE06-D3(BJ), 0.28 eV (33%) in rev-vdW-DF2, 0.48 eV (56%) in RPBE. Of 5 differences over 0.3 eV between those cases, r²SCAN+rVV10 had the right sign in 3, and was off by 0.45 eV (55%) on average. One reference was measured in supercritical CO₂, and one is our slope through two measured rates. No barrier of a metal precursor, or on a nitride, was checked. As a rough test of energies, one molecule's ligand exchanges in r²SCAN+rVV10 released this share of a whole cycle's measured heat, which includes the film's condensation: 72% for Al₂O₃. RPBE has no dispersion term, so can put a state that dispersion binds, as it does a large adsorbed molecule, far too high. The methods' agreement is therefore also counted without it."}, {"for": ["α-cristobalite SiO₂(101) with 4.9 single silanols per nm²"], "about": "Plane-wave PAW DFT on slabs in the DFT code, with no zero-point terms. A learned potential proposed the structures, r²SCAN+rVV10 converged them, and any other method is a single point on those. This sort of step missed our check against measurements. Against 4 measured apparent activation energies, of silanes with silica's OH and of water with Al–CH₃, with zero-point terms added, r²SCAN+rVV10 was off by 0.27 eV on average (31% of their mean size), and too low in 2. On the same structures the error was 0.26 eV (30%) in HSE06-D3(BJ), 0.28 eV (33%) in rev-vdW-DF2, 0.48 eV (56%) in RPBE. Of 5 differences over 0.3 eV between those cases, r²SCAN+rVV10 had the right sign in 3, and was off by 0.45 eV (55%) on average. One reference was measured in supercritical CO₂, and one is our slope through two measured rates. No barrier of a metal precursor, or on a nitride, was checked. As a rough test of energies, one molecule's ligand exchanges in r²SCAN+rVV10 released this share of a whole cycle's measured heat, which includes the film's condensation: 72% for Al₂O₃. RPBE has no dispersion term, so can put a state that dispersion binds, as it does a large adsorbed molecule, far too high. The methods' agreement is therefore also counted without it. A value “on a cluster” is a hybrid's on the slab, corrected to the named method on a cluster that is cut from it, and so isn't independent of that hybrid's."}], "members": [{"member": "AlN(10-10), with one NH₂ on each top Al and one H on each top N", "note": "Its own record lists a doubt.", "r²SCAN+rVV10": 0.87, "HSE06-D3(BJ)": 0.91, "rev-vdW-DF2": 0.81, "RPBE": 0.85, "ωB97M-V": 0.89}, {"member": "α-cristobalite SiO₂(101) with 4.9 single silanols per nm²", "note": "The path rises with no saddle."}, {"member": "β-Si₃N₄(0001) with 6.0 NH₂ and 6.0 NH per nm²", "note": "Its own record lists a doubt. Its barrier is out of a deeper well, in which a bond has already changed.", "r²SCAN+rVV10": 0.81, "HSE06-D3(BJ)": 0.81, "rev-vdW-DF2": 0.8, "RPBE": 0.99, "ωB97M-V": 0.8}], "agreement": {"margin": 0.03, "all methods but RPBE": {"on_each_member's_sign": {"agree": 2, "disagree": 0}, "on_each_pair's_order": {"agree": 0, "disagree": 0, "too_close_to_tell": 1}}, "all methods": {"on_each_member's_sign": {"agree": 2, "disagree": 0}, "on_each_pair's_order": {"agree": 0, "disagree": 1}}, "HSE06-D3(BJ) against r²SCAN+rVV10": {"on_each_member's_sign": {"agree": 2, "disagree": 0}, "on_each_pair's_order": {"agree": 1, "disagree": 0}, "mean_difference": 0.02, "mean_absolute_difference_as_percent_of_the_mean_size": 2.4, "mean_absolute_difference_in_changes_between_members_as_percent_of_their_mean_size": 66.7}, "rev-vdW-DF2 against r²SCAN+rVV10": {"on_each_member's_sign": {"agree": 2, "disagree": 0}, "on_each_pair's_order": {"agree": 0, "disagree": 0, "too_close_to_tell": 1}, "mean_difference": -0.035, "mean_absolute_difference_as_percent_of_the_mean_size": 4.2, "mean_absolute_difference_in_changes_between_members_as_percent_of_their_mean_size": 83.3}, "ωB97M-V against r²SCAN+rVV10": {"on_each_member's_sign": {"agree": 2, "disagree": 0}, "on_each_pair's_order": {"agree": 1, "disagree": 0}, "mean_difference": 0.005, "mean_absolute_difference_as_percent_of_the_mean_size": 1.8, "mean_absolute_difference_in_changes_between_members_as_percent_of_their_mean_size": 50.0}, "RPBE against r²SCAN+rVV10": {"on_each_member's_sign": {"agree": 2, "disagree": 0}, "on_each_pair's_order": {"agree": 0, "disagree": 1}, "mean_difference": 0.08, "mean_absolute_difference_as_percent_of_the_mean_size": 11.9, "mean_absolute_difference_in_changes_between_members_as_percent_of_their_mean_size": 333.3}}}, {"quantity": "the largest rise on the whole way from the reactants to the products, any desorption included, in eV", "methods_and_checks": [{"for": ["AlN(10-10), with one NH₂ on each top Al and one H on each top N", "β-Si₃N₄(0001) with 6.0 NH₂ and 6.0 NH per nm²"], "about": "Plane-wave PAW DFT on slabs in the DFT code, with no zero-point terms. A learned potential proposed the structures, r²SCAN+rVV10 converged them, and any other method is a single point on those. This sort of step missed our check against measurements. Against 4 measured apparent activation energies, of silanes with silica's OH and of water with Al–CH₃, with zero-point terms added, r²SCAN+rVV10 was off by 0.27 eV on average (31% of their mean size), and too low in 2. On the same structures the error was 0.26 eV (30%) in HSE06-D3(BJ), 0.28 eV (33%) in rev-vdW-DF2, 0.48 eV (56%) in RPBE. Of 5 differences over 0.3 eV between those cases, r²SCAN+rVV10 had the right sign in 3, and was off by 0.45 eV (55%) on average. One reference was measured in supercritical CO₂, and one is our slope through two measured rates. No barrier of a metal precursor, or on a nitride, was checked. As a rough test of energies, one molecule's ligand exchanges in r²SCAN+rVV10 released this share of a whole cycle's measured heat, which includes the film's condensation: 72% for Al₂O₃. RPBE has no dispersion term, so can put a state that dispersion binds, as it does a large adsorbed molecule, far too high. The methods' agreement is therefore also counted without it."}, {"for": ["α-cristobalite SiO₂(101) with 4.9 single silanols per nm²"], "about": "Plane-wave PAW DFT on slabs in the DFT code, with no zero-point terms. A learned potential proposed the structures, r²SCAN+rVV10 converged them, and any other method is a single point on those. This sort of step missed our check against measurements. Against 4 measured apparent activation energies, of silanes with silica's OH and of water with Al–CH₃, with zero-point terms added, r²SCAN+rVV10 was off by 0.27 eV on average (31% of their mean size), and too low in 2. On the same structures the error was 0.26 eV (30%) in HSE06-D3(BJ), 0.28 eV (33%) in rev-vdW-DF2, 0.48 eV (56%) in RPBE. Of 5 differences over 0.3 eV between those cases, r²SCAN+rVV10 had the right sign in 3, and was off by 0.45 eV (55%) on average. One reference was measured in supercritical CO₂, and one is our slope through two measured rates. No barrier of a metal precursor, or on a nitride, was checked. As a rough test of energies, one molecule's ligand exchanges in r²SCAN+rVV10 released this share of a whole cycle's measured heat, which includes the film's condensation: 72% for Al₂O₃. RPBE has no dispersion term, so can put a state that dispersion binds, as it does a large adsorbed molecule, far too high. The methods' agreement is therefore also counted without it. A value “on a cluster” is a hybrid's on the slab, corrected to the named method on a cluster that is cut from it, and so isn't independent of that hybrid's."}], "members": [{"member": "AlN(10-10), with one NH₂ on each top Al and one H on each top N", "note": "Its own record lists a doubt.", "r²SCAN+rVV10": 1.57, "HSE06-D3(BJ)": 1.64, "rev-vdW-DF2": 1.46, "RPBE": 1.03, "ωB97M-V": 1.53}, {"member": "α-cristobalite SiO₂(101) with 4.9 single silanols per nm²", "note": "No saddle was found. Its own record lists a doubt. Its path starts with a bond already parted, so its barrier may be only a later part's.", "r²SCAN+rVV10": 1.94, "CCSD(T) on a cluster": 1.9, "HSE06-D3(BJ)": 2.0, "rev-vdW-DF2": 1.81, "RPBE": 1.68, "ωB97M-V": 1.91}, {"member": "β-Si₃N₄(0001) with 6.0 NH₂ and 6.0 NH per nm²", "note": "Its own record lists a doubt. Its barrier is out of a deeper well, in which a bond has already changed.", "r²SCAN+rVV10": 1.8, "HSE06-D3(BJ)": 1.8, "rev-vdW-DF2": 1.68, "RPBE": 1.37, "ωB97M-V": 1.72}], "agreement": {"margin": 0.03, "all methods but RPBE and CCSD(T) on a cluster": {"on_each_member's_sign": {"agree": 3, "disagree": 0}, "on_each_pair's_order": {"agree": 3, "disagree": 0}}, "all methods": {"on_each_member's_sign": {"agree": 3, "disagree": 0}, "on_each_pair's_order": {"agree": 3, "disagree": 0}}, "HSE06-D3(BJ) against r²SCAN+rVV10": {"on_each_member's_sign": {"agree": 3, "disagree": 0}, "on_each_pair's_order": {"agree": 3, "disagree": 0}, "mean_difference": 0.0433, "mean_absolute_difference_as_percent_of_the_mean_size": 2.4, "mean_absolute_difference_in_changes_between_members_as_percent_of_their_mean_size": 18.9}, "rev-vdW-DF2 against r²SCAN+rVV10": {"on_each_member's_sign": {"agree": 3, "disagree": 0}, "on_each_pair's_order": {"agree": 3, "disagree": 0}, "mean_difference": -0.12, "mean_absolute_difference_as_percent_of_the_mean_size": 6.8, "mean_absolute_difference_in_changes_between_members_as_percent_of_their_mean_size": 5.4}, "ωB97M-V against r²SCAN+rVV10": {"on_each_member's_sign": {"agree": 3, "disagree": 0}, "on_each_pair's_order": {"agree": 3, "disagree": 0}, "mean_difference": -0.05, "mean_absolute_difference_as_percent_of_the_mean_size": 2.8, "mean_absolute_difference_in_changes_between_members_as_percent_of_their_mean_size": 13.5}, "RPBE against r²SCAN+rVV10": {"on_each_member's_sign": {"agree": 3, "disagree": 0}, "on_each_pair's_order": {"agree": 3, "disagree": 0}, "mean_difference": -0.41, "mean_absolute_difference_as_percent_of_the_mean_size": 23.2, "mean_absolute_difference_in_changes_between_members_as_percent_of_their_mean_size": 75.7}}}, {"quantity": "the saddle's energy from the gas, in eV", "methods_and_checks": [{"for": ["AlN(10-10), with one NH₂ on each top Al and one H on each top N", "β-Si₃N₄(0001) with 6.0 NH₂ and 6.0 NH per nm²"], "about": "Plane-wave PAW DFT on slabs in the DFT code, with no zero-point terms. A learned potential proposed the structures, r²SCAN+rVV10 converged them, and any other method is a single point on those. This sort of step missed our check against measurements. Against 4 measured apparent activation energies, of silanes with silica's OH and of water with Al–CH₃, with zero-point terms added, r²SCAN+rVV10 was off by 0.27 eV on average (31% of their mean size), and too low in 2. On the same structures the error was 0.26 eV (30%) in HSE06-D3(BJ), 0.28 eV (33%) in rev-vdW-DF2, 0.48 eV (56%) in RPBE. Of 5 differences over 0.3 eV between those cases, r²SCAN+rVV10 had the right sign in 3, and was off by 0.45 eV (55%) on average. One reference was measured in supercritical CO₂, and one is our slope through two measured rates. No barrier of a metal precursor, or on a nitride, was checked. As a rough test of energies, one molecule's ligand exchanges in r²SCAN+rVV10 released this share of a whole cycle's measured heat, which includes the film's condensation: 72% for Al₂O₃. RPBE has no dispersion term, so can put a state that dispersion binds, as it does a large adsorbed molecule, far too high. The methods' agreement is therefore also counted without it."}, {"for": ["α-cristobalite SiO₂(101) with 4.9 single silanols per nm²"], "about": "Plane-wave PAW DFT on slabs in the DFT code, with no zero-point terms. A learned potential proposed the structures, r²SCAN+rVV10 converged them, and any other method is a single point on those. This sort of step missed our check against measurements. Against 4 measured apparent activation energies, of silanes with silica's OH and of water with Al–CH₃, with zero-point terms added, r²SCAN+rVV10 was off by 0.27 eV on average (31% of their mean size), and too low in 2. On the same structures the error was 0.26 eV (30%) in HSE06-D3(BJ), 0.28 eV (33%) in rev-vdW-DF2, 0.48 eV (56%) in RPBE. Of 5 differences over 0.3 eV between those cases, r²SCAN+rVV10 had the right sign in 3, and was off by 0.45 eV (55%) on average. One reference was measured in supercritical CO₂, and one is our slope through two measured rates. No barrier of a metal precursor, or on a nitride, was checked. As a rough test of energies, one molecule's ligand exchanges in r²SCAN+rVV10 released this share of a whole cycle's measured heat, which includes the film's condensation: 72% for Al₂O₃. RPBE has no dispersion term, so can put a state that dispersion binds, as it does a large adsorbed molecule, far too high. The methods' agreement is therefore also counted without it. A value “on a cluster” is a hybrid's on the slab, corrected to the named method on a cluster that is cut from it, and so isn't independent of that hybrid's."}], "members": [{"member": "AlN(10-10), with one NH₂ on each top Al and one H on each top N", "note": "Its own record lists a doubt.", "r²SCAN+rVV10": 0.35, "HSE06-D3(BJ)": 0.39, "rev-vdW-DF2": 0.36, "RPBE": 0.87, "ωB97M-V": 0.39}, {"member": "α-cristobalite SiO₂(101) with 4.9 single silanols per nm²", "note": "The path rises with no saddle."}, {"member": "β-Si₃N₄(0001) with 6.0 NH₂ and 6.0 NH per nm²", "note": "Its own record lists a doubt. Its barrier is out of a deeper well, in which a bond has already changed.", "r²SCAN+rVV10": 0.33, "HSE06-D3(BJ)": 0.35, "rev-vdW-DF2": 0.39, "RPBE": 0.83, "ωB97M-V": 0.35}], "agreement": {"margin": 0.03, "all methods but RPBE": {"on_each_member's_sign": {"agree": 2, "disagree": 0}, "on_each_pair's_order": {"agree": 0, "disagree": 0, "too_close_to_tell": 1}}, "all methods": {"on_each_member's_sign": {"agree": 2, "disagree": 0}, "on_each_pair's_order": {"agree": 0, "disagree": 0, "too_close_to_tell": 1}}, "HSE06-D3(BJ) against r²SCAN+rVV10": {"on_each_member's_sign": {"agree": 2, "disagree": 0}, "on_each_pair's_order": {"agree": 0, "disagree": 0, "too_close_to_tell": 1}, "mean_difference": 0.03, "mean_absolute_difference_as_percent_of_the_mean_size": 8.8, "mean_absolute_difference_in_changes_between_members_as_percent_of_their_mean_size": null}, "rev-vdW-DF2 against r²SCAN+rVV10": {"on_each_member's_sign": {"agree": 2, "disagree": 0}, "on_each_pair's_order": {"agree": 0, "disagree": 0, "too_close_to_tell": 1}, "mean_difference": 0.035, "mean_absolute_difference_as_percent_of_the_mean_size": 10.3, "mean_absolute_difference_in_changes_between_members_as_percent_of_their_mean_size": null}, "ωB97M-V against r²SCAN+rVV10": {"on_each_member's_sign": {"agree": 2, "disagree": 0}, "on_each_pair's_order": {"agree": 0, "disagree": 0, "too_close_to_tell": 1}, "mean_difference": 0.03, "mean_absolute_difference_as_percent_of_the_mean_size": 8.8, "mean_absolute_difference_in_changes_between_members_as_percent_of_their_mean_size": null}, "RPBE against r²SCAN+rVV10": {"on_each_member's_sign": {"agree": 2, "disagree": 0}, "on_each_pair's_order": {"agree": 0, "disagree": 0, "too_close_to_tell": 1}, "mean_difference": 0.51, "mean_absolute_difference_as_percent_of_the_mean_size": 150.0, "mean_absolute_difference_in_changes_between_members_as_percent_of_their_mean_size": null}}}, {"quantity": "the adsorption energy, in eV", "methods_and_checks": [{"for": ["AlN(10-10), with one NH₂ on each top Al and one H on each top N", "β-Si₃N₄(0001) with 6.0 NH₂ and 6.0 NH per nm²"], "about": "Plane-wave PAW DFT on slabs in the DFT code, with no zero-point terms. A learned potential proposed the structures, r²SCAN+rVV10 converged them, and any other method is a single point on those. This sort of step missed our check against measurements. Against 4 measured apparent activation energies, of silanes with silica's OH and of water with Al–CH₃, with zero-point terms added, r²SCAN+rVV10 was off by 0.27 eV on average (31% of their mean size), and too low in 2. On the same structures the error was 0.26 eV (30%) in HSE06-D3(BJ), 0.28 eV (33%) in rev-vdW-DF2, 0.48 eV (56%) in RPBE. Of 5 differences over 0.3 eV between those cases, r²SCAN+rVV10 had the right sign in 3, and was off by 0.45 eV (55%) on average. One reference was measured in supercritical CO₂, and one is our slope through two measured rates. No barrier of a metal precursor, or on a nitride, was checked. As a rough test of energies, one molecule's ligand exchanges in r²SCAN+rVV10 released this share of a whole cycle's measured heat, which includes the film's condensation: 72% for Al₂O₃. RPBE has no dispersion term, so can put a state that dispersion binds, as it does a large adsorbed molecule, far too high. The methods' agreement is therefore also counted without it."}, {"for": ["α-cristobalite SiO₂(101) with 4.9 single silanols per nm²"], "about": "Plane-wave PAW DFT on slabs in the DFT code, with no zero-point terms. A learned potential proposed the structures, r²SCAN+rVV10 converged them, and any other method is a single point on those. This sort of step missed our check against measurements. Against 4 measured apparent activation energies, of silanes with silica's OH and of water with Al–CH₃, with zero-point terms added, r²SCAN+rVV10 was off by 0.27 eV on average (31% of their mean size), and too low in 2. On the same structures the error was 0.26 eV (30%) in HSE06-D3(BJ), 0.28 eV (33%) in rev-vdW-DF2, 0.48 eV (56%) in RPBE. Of 5 differences over 0.3 eV between those cases, r²SCAN+rVV10 had the right sign in 3, and was off by 0.45 eV (55%) on average. One reference was measured in supercritical CO₂, and one is our slope through two measured rates. No barrier of a metal precursor, or on a nitride, was checked. As a rough test of energies, one molecule's ligand exchanges in r²SCAN+rVV10 released this share of a whole cycle's measured heat, which includes the film's condensation: 72% for Al₂O₃. RPBE has no dispersion term, so can put a state that dispersion binds, as it does a large adsorbed molecule, far too high. The methods' agreement is therefore also counted without it. A value “on a cluster” is a hybrid's on the slab, corrected to the named method on a cluster that is cut from it, and so isn't independent of that hybrid's."}], "members": [{"member": "AlN(10-10), with one NH₂ on each top Al and one H on each top N", "note": "Its own record lists a doubt.", "r²SCAN+rVV10": -0.52, "HSE06-D3(BJ)": -0.52, "rev-vdW-DF2": -0.45, "RPBE": 0.01, "ωB97M-V": -0.5}, {"member": "α-cristobalite SiO₂(101) with 4.9 single silanols per nm²", "note": "Its own record lists a doubt. In its adsorbed state a bond of the surface's own has already changed. Its path starts with a bond already parted, so its barrier may be only a later part's.", "r²SCAN+rVV10": -1.2, "CCSD(T) on a cluster": -1.16, "HSE06-D3(BJ)": -1.25, "rev-vdW-DF2": -1.14, "RPBE": -1.0, "ωB97M-V": -1.16}, {"member": "β-Si₃N₄(0001) with 6.0 NH₂ and 6.0 NH per nm²", "note": "Its own record lists a doubt. Its barrier is out of a deeper well, in which a bond has already changed.", "r²SCAN+rVV10": -0.44, "HSE06-D3(BJ)": -0.43, "rev-vdW-DF2": -0.41, "RPBE": -0.16, "ωB97M-V": -0.43}], "agreement": {"margin": 0.03, "all methods but RPBE and CCSD(T) on a cluster": {"on_each_member's_sign": {"agree": 3, "disagree": 0}, "on_each_pair's_order": {"agree": 3, "disagree": 0}}, "all methods": {"on_each_member's_sign": {"agree": 2, "disagree": 0, "too_close_to_tell": 1}, "on_each_pair's_order": {"agree": 2, "disagree": 1}}, "HSE06-D3(BJ) against r²SCAN+rVV10": {"on_each_member's_sign": {"agree": 3, "disagree": 0}, "on_each_pair's_order": {"agree": 3, "disagree": 0}, "mean_difference": -0.0133, "mean_absolute_difference_as_percent_of_the_mean_size": 2.8, "mean_absolute_difference_in_changes_between_members_as_percent_of_their_mean_size": 7.9}, "rev-vdW-DF2 against r²SCAN+rVV10": {"on_each_member's_sign": {"agree": 3, "disagree": 0}, "on_each_pair's_order": {"agree": 3, "disagree": 0}, "mean_difference": 0.0533, "mean_absolute_difference_as_percent_of_the_mean_size": 7.4, "mean_absolute_difference_in_changes_between_members_as_percent_of_their_mean_size": 5.3}, "ωB97M-V against r²SCAN+rVV10": {"on_each_member's_sign": {"agree": 3, "disagree": 0}, "on_each_pair's_order": {"agree": 3, "disagree": 0}, "mean_difference": 0.0233, "mean_absolute_difference_as_percent_of_the_mean_size": 3.2, "mean_absolute_difference_in_changes_between_members_as_percent_of_their_mean_size": 3.9}, "RPBE against r²SCAN+rVV10": {"on_each_member's_sign": {"agree": 2, "disagree": 0, "too_close_to_tell": 1}, "on_each_pair's_order": {"agree": 2, "disagree": 1}, "mean_difference": 0.337, "mean_absolute_difference_as_percent_of_the_mean_size": 46.8, "mean_absolute_difference_in_changes_between_members_as_percent_of_their_mean_size": 43.4}}}, {"quantity": "the reaction energy, in eV", "methods_and_checks": [{"for": ["AlN(10-10), with one NH₂ on each top Al and one H on each top N", "β-Si₃N₄(0001) with 6.0 NH₂ and 6.0 NH per nm²"], "about": "Plane-wave PAW DFT on slabs in the DFT code, with no zero-point terms. A learned potential proposed the structures, r²SCAN+rVV10 converged them, and any other method is a single point on those. This sort of step missed our check against measurements. Against 4 measured apparent activation energies, of silanes with silica's OH and of water with Al–CH₃, with zero-point terms added, r²SCAN+rVV10 was off by 0.27 eV on average (31% of their mean size), and too low in 2. On the same structures the error was 0.26 eV (30%) in HSE06-D3(BJ), 0.28 eV (33%) in rev-vdW-DF2, 0.48 eV (56%) in RPBE. Of 5 differences over 0.3 eV between those cases, r²SCAN+rVV10 had the right sign in 3, and was off by 0.45 eV (55%) on average. One reference was measured in supercritical CO₂, and one is our slope through two measured rates. No barrier of a metal precursor, or on a nitride, was checked. As a rough test of energies, one molecule's ligand exchanges in r²SCAN+rVV10 released this share of a whole cycle's measured heat, which includes the film's condensation: 72% for Al₂O₃. RPBE has no dispersion term, so can put a state that dispersion binds, as it does a large adsorbed molecule, far too high. The methods' agreement is therefore also counted without it."}, {"for": ["α-cristobalite SiO₂(101) with 4.9 single silanols per nm²"], "about": "Plane-wave PAW DFT on slabs in the DFT code, with no zero-point terms. A learned potential proposed the structures, r²SCAN+rVV10 converged them, and any other method is a single point on those. This sort of step missed our check against measurements. Against 4 measured apparent activation energies, of silanes with silica's OH and of water with Al–CH₃, with zero-point terms added, r²SCAN+rVV10 was off by 0.27 eV on average (31% of their mean size), and too low in 2. On the same structures the error was 0.26 eV (30%) in HSE06-D3(BJ), 0.28 eV (33%) in rev-vdW-DF2, 0.48 eV (56%) in RPBE. Of 5 differences over 0.3 eV between those cases, r²SCAN+rVV10 had the right sign in 3, and was off by 0.45 eV (55%) on average. One reference was measured in supercritical CO₂, and one is our slope through two measured rates. No barrier of a metal precursor, or on a nitride, was checked. As a rough test of energies, one molecule's ligand exchanges in r²SCAN+rVV10 released this share of a whole cycle's measured heat, which includes the film's condensation: 72% for Al₂O₃. RPBE has no dispersion term, so can put a state that dispersion binds, as it does a large adsorbed molecule, far too high. The methods' agreement is therefore also counted without it. A value “on a cluster” is a hybrid's on the slab, corrected to the named method on a cluster that is cut from it, and so isn't independent of that hybrid's."}], "members": [{"member": "AlN(10-10), with one NH₂ on each top Al and one H on each top N", "note": "Its own record lists a doubt.", "r²SCAN+rVV10": 1.05, "HSE06-D3(BJ)": 1.11, "rev-vdW-DF2": 1.01, "RPBE": 1.03, "ωB97M-V": 1.04}, {"member": "α-cristobalite SiO₂(101) with 4.9 single silanols per nm²", "note": "Its own record lists a doubt. Its path starts with a bond already parted, so its barrier may be only a later part's.", "r²SCAN+rVV10": 0.74, "CCSD(T) on a cluster": 0.75, "HSE06-D3(BJ)": 0.75, "rev-vdW-DF2": 0.67, "RPBE": 0.68, "ωB97M-V": 0.75}, {"member": "β-Si₃N₄(0001) with 6.0 NH₂ and 6.0 NH per nm²", "note": "Its own record lists a doubt. Its barrier is out of a deeper well, in which a bond has already changed.", "r²SCAN+rVV10": 0.93, "HSE06-D3(BJ)": 0.97, "rev-vdW-DF2": 0.88, "RPBE": 0.9, "ωB97M-V": 0.94}], "agreement": {"margin": 0.03, "all methods but RPBE and CCSD(T) on a cluster": {"on_each_member's_sign": {"agree": 3, "disagree": 0}, "on_each_pair's_order": {"agree": 3, "disagree": 0}}, "all methods": {"on_each_member's_sign": {"agree": 3, "disagree": 0}, "on_each_pair's_order": {"agree": 3, "disagree": 0}}, "HSE06-D3(BJ) against r²SCAN+rVV10": {"on_each_member's_sign": {"agree": 3, "disagree": 0}, "on_each_pair's_order": {"agree": 3, "disagree": 0}, "mean_difference": 0.0367, "mean_absolute_difference_as_percent_of_the_mean_size": 4.0, "mean_absolute_difference_in_changes_between_members_as_percent_of_their_mean_size": 16.1}, "rev-vdW-DF2 against r²SCAN+rVV10": {"on_each_member's_sign": {"agree": 3, "disagree": 0}, "on_each_pair's_order": {"agree": 3, "disagree": 0}, "mean_difference": -0.0533, "mean_absolute_difference_as_percent_of_the_mean_size": 5.9, "mean_absolute_difference_in_changes_between_members_as_percent_of_their_mean_size": 9.7}, "ωB97M-V against r²SCAN+rVV10": {"on_each_member's_sign": {"agree": 3, "disagree": 0}, "on_each_pair's_order": {"agree": 3, "disagree": 0}, "mean_difference": 0.00333, "mean_absolute_difference_as_percent_of_the_mean_size": 1.1, "mean_absolute_difference_in_changes_between_members_as_percent_of_their_mean_size": 6.5}, "RPBE against r²SCAN+rVV10": {"on_each_member's_sign": {"agree": 3, "disagree": 0}, "on_each_pair's_order": {"agree": 3, "disagree": 0}, "mean_difference": -0.0367, "mean_absolute_difference_as_percent_of_the_mean_size": 4.0, "mean_absolute_difference_in_changes_between_members_as_percent_of_their_mean_size": 12.9}}}]}